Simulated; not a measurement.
{"formula": "K3PdPu2O9", "space_group": "P-3m1", "property": "band gap", "method": {"name": "HSE06, without phonons or spin–orbit coupling", "program": "dft"}, "notes": ["HSE06 exaggerates a metal's splitting of the spins, and can make a half-metal of one that really has no such gap, or no moments.", "The calculation keeps the crystal's symmetry, so it could miss a gap that needs orbitals or charges to order, or atoms to pair.", "Spin–orbit coupling, which is left out, can open a gap in a partly filled 4d or 5d shell.", "The remaining notes are on the crystal's structure and ground state.", "A partly filled 5f shell has several states in r²SCAN, and a calculation can end in one that is up to 0.1 eV per atom above the lowest, with another gap and another ranking of the magnetic orders.", "r²SCAN puts the filled 5f levels of plutonium too high and the empty ones too low, which can close a gap, and then makes its magnetic order unreliable.", "Without a U, r²SCAN can turn an insulating oxide or halide with moments into a metal.", "r²SCAN can give a metal moments that are too large, or that the real one lacks, and can choose the wrong order."], "caution": "Some of these results are doubtful; see the notes after them.", "values": {"band_gap_eV": 0.0, "gap_of_one_spin_eV": 2.97}, "structure": {"cell": {"a": 5.834, "c": 7.174}, "sites": [["K", "1a", 0, 0, 0], ["K", "2d", "1/3", "2/3", 0.3362], ["Pd", "1b", 0, 0, 0.5], ["Pu", "2d", "1/3", "2/3", 0.8201], ["O", "3e", 0.5, 0, 0], ["O", "6i", 0.1646, 0.8354, 0.6687]], "relaxed_in": "r²SCAN", "starting_structure": "a calculated one from the Alexandria database"}, "ground_state": {"method": "r²SCAN", "program": "dft", "energy_above_hull_meV_per_atom": 85, "band_gap_eV": 0.0, "band_gap_with_spin_orbit_eV": 0.0, "magnetic_order": "ferromagnetic"}, "notes_on_the_results": {"notes": ["The bands touch, cross or nearly do, so any gap is under 0.05 eV.", "The band edges aren't followed once the gap has closed, so how far the bands overlap or have crossed is unknown.", "It is a half-metal in HSE06: the minority spin has a gap of 2.97 eV, with the Fermi level about 1.4 eV above the gap's lower edge.", "HSE06's state is the lower of two that were found with the d or f orbitals filled differently, by 9 meV per atom.", "In r²SCAN it is a half-metal too.", "The remaining notes are on the crystal's structure and ground state.", "The ground state's moments on plutonium are the spins alone, without the orbital moments that spin–orbit coupling brings. The real moments on plutonium, and their order, may be quite different, or they may vanish.", "The Pd ions lie on a symmetry axis and, by a rough count from the net moment, may have their d level partly filled, and no run started from a Jahn–Teller distortion that alternates from ion to ion. So r²SCAN could have missed a gap that needs such a distortion, or an order of the orbitals or charges.", "Spin–orbit coupling takes the ground state's density of states at the Fermi level from 0.22 to 0.31 per eV per atom."], "on_the_method": {"known_error": "In our tests HSE06 and r²SCAN disagreed on which magnets are half-metals, as on Co₂MnSi and Co₂FeSi, and we have no test of one spin's gap against measurement."}}, "run_times": {"this_property": ["HSE06 single point with band energies, 4 runs (15 atoms, 100 k-points, spin-polarised): from 8.3 min (bands at 11 k-points) to 16 min (bands at 21 k-points) on 16 vCPUs (AMD EPYC), summing to 54 min.", "PBEsol+U single point, 2 runs (15 atoms, 18 k-points, spin-polarised): 5 to 6 s each on 4 vCPUs (AMD EPYC).", "PBEsol+U search for the lowest filling of the orbitals (15 atoms, 18 k-points, spin-polarised, light settings): 2.1 min on 4 vCPUs (AMD EPYC).", "Together these used 15 vCPU-hours."]}}